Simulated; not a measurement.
{"series": "The residual resistivity of Al4Ca (space group I4/mmm) as it loses its order", "what_changes": "the long-range chemical order, and lastly the lattice", "about": "These values are gathered from the members' own records, and the series may have further members that aren't given here. A pair of members is compared in the methods that have both. The methods disagree on it if two put it in opposite orders, each by more than any stated margin, and it's otherwise too close to tell if one is within that margin. Signs are counted likewise. A percentage is null where the mean size is within the margin. Agreement between methods doesn't show that they're right.", "quantities": [{"quantity": "the residual resistivity, in µΩ·cm", "methods_and_checks": [{"for": ["an order of 0.75", "an order of 0.00"], "about": "The Kubo–Greenwood formula on plane-wave DFT in VASP, with our own extrapolation from an added scattering rate η to none, in three random supercells of about 200 sites, with their atoms at rest after relaxations by a learned potential and then PBEsol. The cells' scatter leaves a value unsure by several per cent or more, in all the methods alike, so close members' order is unsure. We didn't calculate whether a crystal would hold so much disorder. We compared about 680 of our results with about 3 defects for each 100 sites, in PBEsol, with the dilute limit by another method and program, which they needn't match exactly. In hosts with ample carriers, about 530 defects with no spin gave a median of 0.99 times that limit, with four fifths between 0.78 and 1.22 times, and all between 0.3 and 2.5. Another 70 weak scatterers, whose limit is under 5 µΩ·cm, gave 0.8 to 2.3 times, and 34 that were run with spin 0.2 to 1.9. In semimetals and other hosts with few carriers, 46 gave 0.1 to 3.3 times. That leaves out the cases that we call unresolved and ten whose guests lay in another place, and no larger amount was compared. The functionals share these errors, so their spread is no bound on them. This method narrowly passed its lab check on crystals. r²SCAN (or PBEsol, for three with moments) was off by a factor of 1.32 on average, where our limit for passing is 1.35, against the measured residual resistivities of 21 crystals with 2 to 26% of vacancies or solutes. It gave 0.6 to 1.3 times the measured value, but 3.5 times for one nitride whose perfect crystal is unstable. It put in the right order all ten pairs that differ only in amount, and whose measured values differ by over 20%. None had interstitials or exchanged atoms, and none was of NiAl, TiN, Ru, Mo, Rh or Ir."}, {"for": ["amorphous"], "about": "The Kubo–Greenwood formula on plane-wave DFT in VASP, with our own extrapolation from an added scattering rate η to none, in three glasses of about 140 atoms that a learned potential quenched, with their atoms at rest after relaxations by a learned potential and then PBEsol. The cells' scatter leaves a value unsure by several per cent or more, in all the methods alike, so close members' order is unsure. We haven't tested the size of the glass's cell, or the speed of its quench. This method missed its lab check on glasses. r²SCAN (or PBEsol, for one with moments) was off by a factor of 1.5 on average, where our limit for passing is 1.35, against the measured resistivities of 14 amorphous alloys of transition metals with Si, Al or N. It was too low for 12 of them, and sevenfold too low for the richest in Si. It also put two of Ti with Si in the wrong order, among three pairs that differ only in composition. All were of two elements, only one had N, and none had Cu, Ru, Rh, Ir, B, C, O or two transition metals."}], "members": [{"member": "an order of 0.75", "note": "In the relaxation up to 22% of a cell's atoms on sites moved by over 0.6 Å, so the lattice has partly rebuilt itself, and the name says only how it began. A cell changed its shape by 4%, which a film's surroundings might not allow.", "r²SCAN": 116.0, "PBEsol": 100.0, "LDA": 101.0}, {"member": "an order of 0.00", "note": "In the relaxation up to 95% of a cell's atoms on sites moved by over 0.6 Å, so the lattice has partly rebuilt itself, and the name says only how it began. A cell changed its shape by 30%, which a film's surroundings might not allow.", "r²SCAN": 92.1, "PBEsol": 82.7, "LDA": 82.7}, {"member": "amorphous", "r²SCAN": 102.0, "PBEsol": 92.3, "LDA": 92.5}], "agreement": {"margin": 2.0, "all methods": {"on_each_member's_sign": {"agree": 3, "disagree": 0}, "on_each_pair's_order": {"agree": 3, "disagree": 0}}, "PBEsol against r²SCAN": {"on_each_member's_sign": {"agree": 3, "disagree": 0}, "on_each_pair's_order": {"agree": 3, "disagree": 0}, "mean_difference": -11.7, "mean_absolute_difference_as_percent_of_the_mean_size": 11.3, "mean_absolute_difference_in_changes_between_members_as_percent_of_their_mean_size": 27.6}, "LDA against r²SCAN": {"on_each_member's_sign": {"agree": 3, "disagree": 0}, "on_each_pair's_order": {"agree": 3, "disagree": 0}, "mean_difference": -11.3, "mean_absolute_difference_as_percent_of_the_mean_size": 10.9, "mean_absolute_difference_in_changes_between_members_as_percent_of_their_mean_size": 23.4}}}]}